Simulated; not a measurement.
{"formula": "ZrRu3Ga2", "space_group": "P4/mmm", "property": "Bader charges", "method": {"name": "r²SCAN, with Bader's analysis of the density", "program": "our DFT code", "known_error": "In our tests on over 100 crystals, our DFT code's and VASP's mean charges of an element differed by 0.01 e in the median, and by about 0.3 e at most, in perchlorates, where our DFT code's match a calculation with all the electrons."}, "notes": ["Sites are numbered by element in the order of the structure's list, and are given only where an element's atoms differ by 0.05 e or more.", "A Bader charge is not an oxidation state: in a salt it's usually smaller, and in an alloy it also counts how the atoms share the space.", "Our own script averages the atoms' charges, and gives any maximum of the density on a bond between two like atoms of a non-metal or metalloid to those atoms.", "Electrons between the atoms, as in an electride, count as an atom's unless the density has a maximum there."], "values": {"mean_charges_e": {"Zr": 1.57, "Ru": -0.82, "Ga": 0.45}, "charges_of_unlike_sites_e": {"Ru1": -0.56, "Ru2": -0.95}, "mean_basin_volumes_Å3": {"Zr": 12.2, "Ru": 17.7, "Ga": 11.7}}, "structure": {"cell": {"a": 3.135, "c": 9.025}, "sites": [["Zr", "1a", 0, 0, 0], ["Ru", "1d", 0.5, 0.5, 0.5], ["Ru", "2h", 0.5, 0.5, 0.1811], ["Ga", "2g", 0, 0, 0.341]], "relaxed_in": "r²SCAN", "starting_structure": "a calculated one from the Alexandria database"}, "ground_state": {"method": "r²SCAN", "program": "our DFT code", "energy_above_hull_meV_per_atom": 78, "magnetic_order": "none"}, "notes_on_the_results": {"notes": ["The remaining notes are on the crystal's structure and ground state.", "The crystal lies 78 meV per atom above another structure of this formula, one built by analogy with a form of HfRu₃Ga₂, in space group P-3m1."]}, "run_times": {"this_property": ["Our DFT code, r²SCAN single point with Bader charges (6 atoms, 968 k-points): 26 s on 4 vCPUs (Intel Xeon)."]}}